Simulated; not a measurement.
{"formula": "PdSe2", "space_group": "Pbca", "property": "dilute substitutional solute", "of": {"solute": "Al"}, "method": {"name": "r²SCAN+rVV10 supercell, relaxed in a fixed cell and corrected for its strain", "program": "dft", "known_error": "In pure non-magnetic metals, plain r²SCAN missed 22 measured heats of solution by 0.13 eV on average and up to 0.5, 32 changes of volume by 0.6 Å³ and up to 3.8, with transition metals' the worst, and 18 bindings with a vacancy by 0.07 eV and up to 0.2, and all three heats at saturation were 0.3 to 0.7 eV too high; no compound was checked."}, "notes": ["One atom of Al took the place of one of Pd or Se in a supercell of 48 atoms that repeats every 11.3 Å, and the atoms were relaxed in the fixed cell. Each of two unlike sites was calculated.", "No site between the atoms was calculated. Each relaxation kept its starting symmetry, so a lower form with less would have been missed. Zero-point motion and the entropy of vibrations are left out.", "The remaining notes are on the crystal's structure and ground state.", "A real form can lie above another if it is made at high pressure or temperature. DFT can also misrank two forms, as r²SCAN puts rutile above anatase, and hcp Co above bcc."], "caution": "Some of these results are doubtful; see the notes after them.", "structure": {"cell": {"a": 5.772, "b": 5.899, "c": 7.706}, "sites": [["Pd", "4a", 0, 0, 0], ["Se", "8c", 0.1116, 0.1186, 0.4063]], "relaxed_in": "r²SCAN+rVV10", "starting_structure": "a measured one from the Crystallography Open Database"}, "values": {"replaces": "Pd", "heat_of_solution_from_its_element_eV": -0.95, "chemical_potential_of_the_replaced_atom_for_that_heat_from_its_element_eV": -0.94, "heat_of_solution_at_saturation_eV": 1.52, "change_of_volume_Å3_per_solute_atom": 0.9}, "ground_state": {"method": "r²SCAN+rVV10", "program": "dft", "energy_above_hull_meV_per_atom": 9, "magnetic_order": "none"}, "notes_on_the_results": {"notes": ["Its heat of solution on Pd is −0.95 eV, counted from fcc Al (space group Fm-3m), so dissolving it gives off heat. That is for the growth of the host that favours the solute most, with a chemical potential, counted from the element at 0 K, of −0.94 eV for Pd, in equilibrium with elemental Se. It would be 0.01 eV on Se, in the growth that favours each. At saturation the heat on Pd is 1.52 eV, with chemical potentials, counted from the elements at 0 K, of −2.48 eV for Al and −0.94 eV for Pd, in equilibrium with elemental Se and solid Al₂Se₃ from the Materials Project. The higher that is, the less dissolves.", "Relaxing moves the nearest atoms: 4 Se by 0.04 Å outwards on average. By the cell's stress and the host's bulk modulus, each atom of Al would swell the crystal by 0.9 Å³, or 4% of a mean atom's volume. No moment was put on the solute.", "Only the neutral solute was calculated. The host's bands only touch or overlap slightly, so the real crystal may have a gap, and a charged solute may then cost less.", "The remaining notes are on the crystal's structure and ground state.", "The crystal lies 9 meV per atom above another structure of this formula, one built by analogy with a form of PtSe₂, in space group P-3m1.", "The ground state's bands, in r²SCAN+rVV10, touch or overlap only slightly, and that functional can close a real gap."]}, "run_times": {"this_property": ["Choice of a supercell: 2 s on 16 vCPUs (Intel Xeon).", "r²SCAN+rVV10 single point, 7 runs: from 14 s (12 atoms, 500 k-points) to 4.5 min (48 atoms, 5×5×5 k-mesh) on 16 vCPUs, summing to 11 min.", "r²SCAN+rVV10 relaxation in a fixed cell, 4 runs (48 atoms, 16 k-points): from 42 s (6 steps) to 85 s (7 steps) on 16 vCPUs (AMD EPYC), summing to 4.2 min.", "Together these used 4.2 vCPU-hours.", "Its runs, timed or not, include those on the perfect crystal, but not any shared ones behind its elements' energies and its competing phases."]}}